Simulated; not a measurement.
{"formula": "C20H20N4O6S2", "space_group": "P-1", "property": "relaxed structure and formation energy", "method": {"name": "r²SCAN+rVV10", "program": "dft", "known_error": "On molecular and organic crystals with hydrogen in our tests, none with a Hubbard U, it put 14 formation energies 0.1 eV per atom below their measured enthalpies, and made volumes 5% too small, on average. Its competing phases and elements may have used any of our builds. Put on one zero, their energies agreed within 0.13 meV per atom in nine of ten, but about one magnetic run in fifty ended in another state."}, "notes": ["The hull is built from a list of measured and predicted phases of these elements, in the same method. Most of those were relaxed by a learned potential and then loosely by DFT, which in a few left the potential's cell as it was.", "The formation energy leaves out zero-point energy, which matters with so much hydrogen, and in our tests those of compounds rich in N–H bonds lay 0.06 to 0.19 eV per atom below their measured enthalpies.", "The cohesive energy is relative to free atoms, and not to free molecules.", "An organic compound can lie far above the hull and still keep, since its bonds change only over high barriers.", "The groups are judged by their atoms' distances, and leave out bonds to metals.", "A label such as C1 counts that element's sites, in the structure's order.", "The formation energy is relative to graphite, H₂ molecules, O₂ molecules, N₂ molecules and orthorhombic S₈.", "Our list of phases has no other structure of this formula, so none was compared.", "In a crystal of molecules, the gap in r²SCAN+rVV10 was typically 35 to 45% narrower than by G₀W₀ in our tests."], "structure": {"cell": {"a": 6.905, "b": 8.064, "c": 9.382, "alpha": 111.83, "beta": 93, "gamma": 97.71}, "sites": [["C", "2i", 0.036, 0.2293, 0.0672], ["C", "2i", 0.0634, 0.496, 0.9412], ["C", "2i", 0.0748, 0.6352, 0.882], ["C", "2i", 0.1607, 0.223, 0.9524], ["C", "2i", 0.1727, 0.3525, 0.89], ["C", "2i", 0.235, 0.0429, 0.4611], ["C", "2i", 0.2885, 0.0893, 0.3413], ["C", "2i", 0.3176, 0.7477, 0.3429], ["C", "2i", 0.3595, 0.9595, 0.2171], ["C", "2i", 0.3745, 0.7917, 0.2171], ["H", "2i", 0.0247, 0.1269, 0.1162], ["H", "2i", 0.1809, 0.1344, 0.5619], ["H", "2i", 0.2196, 0.848, 0.5564], ["H", "2i", 0.2455, 0.1139, 0.9121], ["H", "2i", 0.2675, 0.347, 0.8008], ["H", "2i", 0.2772, 0.2228, 0.3445], ["H", "2i", 0.2779, 0.5594, 0.4423], ["H", "2i", 0.3981, 0.498, 0.2753], ["H", "2i", 0.4036, 0.9933, 0.1207], ["H", "2i", 0.4255, 0.6903, 0.1206], ["O", "2i", 0.1986, 0.4808, 0.6102], ["O", "2i", 0.2199, 0.8094, 0.7204], ["O", "2i", 0.4392, 0.6654, 0.8315], ["N", "2i", 0.2493, 0.8765, 0.4599], ["N", "2i", 0.3279, 0.589, 0.3529], ["S", "2i", 0.2457, 0.6466, 0.7494]], "relaxed_in": "r²SCAN+rVV10", "before_relaxation": {"source": "a measured one from the Crystallography Open Database", "space_group": "P-1", "cell": {"a": 7.265, "b": 8.183, "c": 9.516, "alpha": 111.62, "beta": 91.83, "gamma": 96.96}, "sites": [["C", "2i", 0.032, 0.2331, 0.0701], ["C", "2i", 0.0649, 0.4966, 0.9441], ["C", "2i", 0.0787, 0.635, 0.8844], ["C", "2i", 0.1594, 0.2285, 0.9605], ["C", "2i", 0.1749, 0.3555, 0.8987], ["C", "2i", 0.2375, 0.0364, 0.4654], ["C", "2i", 0.2877, 0.0822, 0.348], ["C", "2i", 0.3164, 0.7432, 0.3453], ["C", "2i", 0.3557, 0.9549, 0.2231], ["C", "2i", 0.3693, 0.7895, 0.2211], ["H", "2i", 0.0228, 0.1463, 0.1118], ["H", "2i", 0.1934, 0.1189, 0.549], ["H", "2i", 0.232, 0.841, 0.5404], ["H", "2i", 0.2333, 0.1383, 0.93], ["H", "2i", 0.2587, 0.35, 0.8258], ["H", "2i", 0.2776, 0.195, 0.3493], ["H", "2i", 0.289, 0.556, 0.426], ["H", "2i", 0.382, 0.512, 0.2855], ["H", "2i", 0.3917, 0.9842, 0.1414], ["H", "2i", 0.4136, 0.7064, 0.1379], ["O", "2i", 0.2094, 0.485, 0.618], ["O", "2i", 0.2267, 0.8065, 0.7253], ["O", "2i", 0.4287, 0.6614, 0.8351], ["N", "2i", 0.2509, 0.8698, 0.4628], ["N", "2i", 0.326, 0.5857, 0.3528], ["S", "2i", 0.249, 0.646, 0.7545]]}}, "values": {"formation_energy_eV_per_atom": -0.284, "energy_above_hull_meV_per_atom": 185, "cohesive_energy_eV_per_atom": 4.96, "band_gap_eV": 3.1, "gap_is_direct": false, "least_direct_gap_eV": 3.15, "density_g_per_cm3": 1.66, "volume_Å3_per_atom": 9.18, "magnetic_order": "none", "covalent_groups_of_non_metals_per_formula_unit": {"C10H6O6S2": 1, "C5H7N2": 2}, "dimensions_of_bonding": 0, "is_polar": false, "nearest_neighbours_Å": {"H–N": 1.02, "C–H": 1.08, "C–N": 1.33, "C–C": 1.36, "O–S": 1.46}, "neighbours": {"C1, C4, C5, C7, C9 and C10": "1 H at 1.08 Å and 2 C at 1.36 to 1.41 Å (C–C–C 118 to 121°)", "C2": "3 C (1 at 1.41, 1 at 1.42 and 1 at 1.43 Å)", "C3": "2 C at 1.37 and 1.42 Å (121° apart) and 1 S at 1.78 Å", "C6": "1 H at 1.08 Å, 1 N at 1.35 Å and 1 C at 1.36 Å (N–C–C 121°)", "C8": "2 N at 1.33 and 1.36 Å and 1 C at 1.41 Å", "H1, H2, H4, H5, H6, H9 and H10": "1 C at 1.08 Å", "H3": "1 N at 1.04 Å, facing 1 O at 1.68 Å (N–H···O 169°)", "H7 and H8": "1 N at 1.02 Å, facing 1 O at 1.88 to 1.98 Å (N–H···O 168 to 174°)", "O1, O2 and O3": "1 S at 1.46 to 1.47 Å", "N1": "1 H at 1.04 Å and 2 C at 1.35 and 1.36 Å (C–N–C 123°)", "N2": "2 H at 1.02 Å (118° apart) and 1 C at 1.33 Å", "S": "3 O (1 at 1.46 and 2 at 1.47 Å) and 1 C at 1.78 Å"}, "lowest_mixture_of_other_formulas": [{"formula": "(NH4)2CO3·H2O", "space_group": "Pnma", "share_of_atoms": 0.436, "formation_energy_eV_per_atom": -0.855, "structure_is_from": "OQMD"}, {"formula": "C", "share_of_atoms": 0.359}, {"formula": "(NH4)2S5", "space_group": "P2_1/c", "share_of_atoms": 0.096, "formation_energy_eV_per_atom": -0.3, "structure_is_from": "the Materials Project"}, {"formula": "(NH4)2S", "space_group": "Fm-3m", "share_of_atoms": 0.07, "formation_energy_eV_per_atom": -0.377, "structure_is_from": "OQMD"}, {"formula": "H2O", "space_group": "R-3", "share_of_atoms": 0.038, "formation_energy_eV_per_atom": -1.067, "structure_is_from": "the Materials Project"}], "energy_above_that_mixture_meV_per_atom": 185}, "measured": ["Measured at an unlisted temperature: a = 7.265 Å, b = 8.183 Å, c = 9.516 Å, α = 111.62°, β = 91.83° and γ = 96.96° (Zeitschrift für Kristallographie - New Crystal Structures 223, 275, 2008; COD 8102300). The relaxed volume is 8.2% smaller. In the measured cell, the relaxed fractional coordinates put every atom but H within 0.11 Å of its measured place, and every H within 0.25 Å. A measured place of H is often rough, above all where it was found with X-rays, which hardly see H and put it too near the atom that it is bonded to."], "notes_on_the_results": {"notes": ["DFT reaches this structure both by itself and after a learned potential has taken the relaxation's first steps. No distortion of lower symmetry was looked for, except any that an order of spins or orbitals brings, so the crystal may be unstable against one.", "Its volume ends 8% smaller than in the measured structure from which it began. The calculation leaves out thermal and zero-point expansion.", "The strongest bonds, judged by their lengths, form separate C₁₀H₆O₆S₂ and C₅H₇N₂ groups, and the shortest contact between those is H–O at 1.68 Å. Between atoms other than H it is O–N at 2.70 Å.", "No moments survive from a start with parallel spins.", "The band gap is indirect, from Γ to the zone-boundary point k = (0, 0.5, −0.5). The least direct gap lies at Γ. Here k is in the reciprocal axes of the conventional cell."]}, "run_times": {"relaxation_and_ground_state": ["The learned potential PET-MAD, first guess at the structure, which DFT may not use (52 atoms): 34 s on 4 vCPUs (AMD EPYC).", "r²SCAN+rVV10 single point, 2 runs (52 atoms, spin-polarised): 17 s (24 k-points) and 19 s (3×3×3 k-mesh) on 16 vCPUs (Intel Xeon).", "r²SCAN+rVV10 relaxation, 5 runs (52 atoms): from 9 s (24 k-points, 2 steps) to 44 s (3×3×3 k-mesh, 14 steps) on 16 vCPUs (Intel Xeon), summing to 1.9 min.", "r²SCAN+rVV10 single point with band energies, 3 runs (52 atoms, 24 k-points): from 13 s (bands at 30 k-points) to 50 s (bands at 106 k-points) on 16 vCPUs (Intel Xeon), summing to 78 s.", "Together these used 63 vCPU-minutes."]}}